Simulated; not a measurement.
{"formula": "Ba3Pd4P4", "space_group": "Pmmm", "property": "optical response and colour of a metal", "method": {"name": "r²SCAN", "program": "dft", "known_error": "In our tests on 21 metals, its reflectance near 633 nm missed the measured one by 4 percentage points in the median, but by 19 to 28 in copper, TiN and AuAl₂, and in an earlier test by 38 in VN."}, "notes": ["The spectrum is that of independent particles, without local fields or spin–orbit coupling. The free electrons' damping isn't calculated, but taken as 0.1 eV. The transitions between bands are smeared by 0.1 eV, and their lifetimes, which would smooth peaks and dips, are left out.", "A reflectance is a flat surface's at normal incidence, and the colour is that of its mirror reflection in daylight. They and ε are means over polarisations. The film is free-standing and has that mean ε, and the sunlight is AM1.5G. The sphere is far smaller than the wavelength, and a value for a range is a mean over photon energy. The dip is the lowest clear local minimum from 390 to 750 nm, and its place is only rough.", "The lowest plasmon is taken as the first energy at which ε₁ rises through zero with an ε₂ under 2, or under 5 if that zero is sharp. The strongest peak of energy loss can lie far higher. Over 8 eV ε₁ often grazes zero, so the plasmon can be many eV wide, and another zero could have counted. Its energy hasn't been tested against measurement."], "values": {"unscreened_plasma_energy_of_free_electrons_eV": 3.11, "least_unscreened_plasma_energy_over_polarisations_eV": 2.68, "polarisation_of_plasmon_and_onset": "along a", "lowest_plasmon_eV": 12.29, "interband_onset_eV": null, "reflectance_percent": {"450 nm": 35, "550 nm": 33, "633 nm": 32, "650 nm": 33}, "permittivity_at_633_nm": {"ε1": 3.7, "ε2": 7.2}, "dip_in_reflectance": {"wavelength_nm": 620, "reflectance_percent": 32}, "interband_ε2": {"0.5 eV": 39, "0.75 eV": 16, "1 eV": 12, "1.25 eV": 12, "1.5 eV": 11, "2 eV": 7.1, "3 eV": 7.9, "5 eV": 6.2}, "colour_CIELAB": {"L*": 64, "a*": 0, "b*": -2, "C*": 2}, "sunlight_absorbed_by_an_opaque_piece_percent": 58, "daylight_through_a_10_nm_film_percent": 47, "width_of_hyperbolic_range_eV": 0.0, "absorption_of_a_small_sphere_in_water_um2_per_um3": {"400 to 700 nm": 16, "700 to 1350 nm": 9.9}, "mean_interband_ε2_from_800_to_2500_nm": 15}, "structure": {"cell": {"a": 4.261, "b": 4.514, "c": 12.392}, "sites": [["Ba", "1a", 0, 0, 0], ["Ba", "2s", 0.5, 0, 0.2948], ["Pd", "1c", 0, 0, 0.5], ["Pd", "1h", 0.5, 0.5, 0.5], ["Pd", "2r", 0, 0.5, 0.1921], ["P", "2r", 0, 0.5, 0.3934], ["P", "2t", 0.5, 0.5, 0.0931]], "relaxed_in": "r²SCAN", "starting_structure": "a calculated one from the Open Quantum Materials Database"}, "ground_state": {"method": "r²SCAN", "program": "dft", "energy_above_hull_meV_per_atom": 28, "magnetic_order": "none"}, "notes_on_the_results": {"notes": ["The free electrons' plasma energy is 3.11 eV (3.8 along a, 2.7 along b and 2.8 along c). The plasmon is given for light polarised along a, where the crystal conducts best. That polarisation's ε₁ first rises through zero at 1.62 eV, but with an ε₂ of 10 that is too damped to count as a plasmon. The lowest zero that is sharp, or has little loss, is the plasmon at 12.29 eV.", "Up to 8 eV, the mean ε₂ of the transitions between bands has a local peak of 9.4 at 3.3 eV. For light polarised along a, the ε₂ of the transitions between bands is already over 1 at 0.3 eV, the lowest energy that is looked at, so no onset is given. A clear window, in which it stays under 1 just above the plasmon, is looked for only where the plasmon lies under 5 eV.", "At 633 nm, depending on the polarisation, it reflects 36% along a, 26% along b and 36% along c, a contrast of 10 points.", "The absorption of a small sphere of it in water has no strong, clear peak between 0.5 and 5 eV, but rises to 47 μm² per μm³ by 5 eV. The sphere's plasmon needs ε₁ near −3.5 and a small ε₂.", "From 0.89 eV to 1.71 eV, ε₁ is negative for one polarisation and positive for another, and that is the widest of several such stretches. But to count as hyperbolic it has to be larger in size than ε₂ in both, and no such range is 0.05 eV wide. Within that stretch it comes nearest at 0.95 eV, where ε is −5.9 + 12i along a, 2.4 + 5.1i along b and −5.8 + 20i along c."]}, "run_times": {"this_property": ["r²SCAN single point with independent-particle optics (11 atoms, 270 k-points, 135-point k-mesh for the optics, 165 bands, k·p interpolation between the k-points): 90 s on 4 vCPUs (AMD EPYC)."]}}